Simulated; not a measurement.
{"formula": "Ca3Pd2Zn9", "space_group": "Immm", "property": "optical response and colour of a metal", "method": {"name": "r²SCAN", "program": "dft", "known_error": "In our tests on 21 metals, its reflectance near 633 nm missed the measured one by 4 percentage points in the median, but by 19 to 28 in copper, TiN and AuAl₂, and in an earlier test by 38 in VN."}, "notes": ["The spectrum is that of independent particles, without local fields or spin–orbit coupling. The free electrons' damping isn't calculated, but taken as 0.1 eV. The transitions between bands are smeared by 0.1 eV, and their lifetimes, which would smooth peaks and dips, are left out.", "A reflectance is a flat surface's at normal incidence, and the colour is that of its mirror reflection in daylight. They and ε are means over polarisations. The film is free-standing and has that mean ε, and the sunlight is AM1.5G. The sphere is far smaller than the wavelength, and a value for a range is a mean over photon energy.", "The lowest plasmon is taken as the first energy at which ε₁ rises through zero with an ε₂ under 2, or under 5 if that zero is sharp. The strongest peak of energy loss can lie far higher. Over 8 eV ε₁ often grazes zero, so the plasmon can be many eV wide, and another zero could have counted. Its energy hasn't been tested against measurement."], "values": {"unscreened_plasma_energy_of_free_electrons_eV": 4.8, "least_unscreened_plasma_energy_over_polarisations_eV": 4.02, "polarisation_of_plasmon_and_onset": "along a", "lowest_plasmon_eV": 11.92, "interband_onset_eV": null, "reflectance_percent": {"450 nm": 64, "550 nm": 74, "633 nm": 75, "650 nm": 75}, "permittivity_at_633_nm": {"ε1": -16, "ε2": 15}, "interband_ε2": {"0.5 eV": 109, "0.75 eV": 64, "1 eV": 43, "1.25 eV": 30, "1.5 eV": 22, "2 eV": 13, "3 eV": 6.3, "5 eV": 4.6}, "plasmonic_quality_−ε1/ε2_at_633_nm": 1.1, "colour_CIELAB": {"L*": 89, "a*": -3, "b*": 8, "C*": 9}, "sunlight_absorbed_by_an_opaque_piece_percent": 26, "daylight_through_a_10_nm_film_percent": 32, "width_of_hyperbolic_range_eV": 0.0, "absorption_of_a_small_sphere_in_water_um2_per_um3": {"400 to 700 nm": 25, "700 to 1350 nm": 3.4}, "mean_interband_ε2_from_800_to_2500_nm": 49}, "structure": {"cell": {"a": 4.337, "b": 8.968, "c": 12.927}, "sites": [["Ca", "2a", 0, 0, 0], ["Ca", "4i", 0, 0, 0.3039], ["Pd", "4h", 0, 0.1924, 0.5], ["Zn", "2d", 0.5, 0, 0.5], ["Zn", "8l", 0, 0.2816, 0.1246], ["Zn", "8l", 0, 0.3544, 0.3319]], "relaxed_in": "r²SCAN", "starting_structure": "a calculated one from the Alexandria database"}, "ground_state": {"method": "r²SCAN", "program": "dft", "energy_above_hull_meV_per_atom": 20, "magnetic_order": "none"}, "notes_on_the_results": {"notes": ["The free electrons' plasma energy is 4.80 eV (5.5 along a, 4.0 along b and 4.7 along c). The plasmon is given for light polarised along a, where the crystal conducts best. With the transitions between bands, the lowest plasmon lies at 11.92 eV, where that polarisation's ε₁ rises through zero and ε₂, with the free electrons' part, is 0.89.", "For light polarised along a, the ε₂ of the transitions between bands is already over 1 at 0.3 eV, the lowest energy that is looked at, so no onset is given. A clear window, in which it stays under 1 just above the plasmon, is looked for only where the plasmon lies under 5 eV.", "At 633 nm, depending on the polarisation, it reflects 76% along a, 75% along b and 73% along c, a contrast of 4 points by the unrounded values.", "The absorption of a small sphere of it in water has no strong, clear peak between 0.5 and 5 eV, but rises to 94 μm² per μm³ by 5 eV. The sphere's plasmon needs ε₁ near −3.5 and a small ε₂."]}, "run_times": {"this_property": ["r²SCAN single point with independent-particle optics (14 atoms, 288 k-points, 144-point k-mesh for the optics, 188 bands, k·p interpolation between the k-points): 2.6 min on 4 vCPUs (AMD EPYC)."]}}